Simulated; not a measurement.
{"formula": "RuGe", "space_group": "P2_13", "property": "point defect", "of": {"defect": "In on Ge's site"}, "method": {"name": "HSE06 supercell at one k-point, with the atoms held where r²SCAN left them after a search in PBEsol, and corrected for its size", "program": "VASP 6.6.1, with our DFT code for the band gap and the permittivities, and pydefect 0.10.1 for the correction", "known_error": "Only two deep acceptors' levels were checked, which were 0.06 and 0.13 eV deeper than measured."}, "notes": ["This method can miss carriers that trap themselves on low-spin Co in its oxides, so it may miss one on Ru here, and a shallow level may in truth be deep.", "Only the nearest neighbours are listed, so longer bonds may be left out.", "A shallow level's depth isn't the hybrid's own, since the model takes its mass and permittivity from the study in r²SCAN.", "The remaining notes are on the crystal's structure and ground state.", "In an intermetallic compound, boride, carbide or silicide of a transition metal, the gap in r²SCAN can be too wide as well as too narrow."], "caution": "Some of these results are doubtful; see the notes after them.", "structure": {"cell": {"a": 4.854}, "sites": [["Ru", "4a", 0.3727, 0.3727, 0.3727], ["Ge", "4a", 0.6639, 0.6639, 0.6639]], "relaxed_in": "r²SCAN", "starting_structure": "a calculated one from the Materials Project"}, "values": {"host_band_gap_eV": 0.61, "stable_charges": [0, -1], "transition_levels": [{"charges": "0/-1", "above_valence_band_eV": 0.0, "below_conduction_band_eV": 0.61, "kind": "shallow acceptor"}]}, "ground_state": {"method": "r²SCAN", "program": "our DFT code", "energy_above_hull_meV_per_atom": 7, "magnetic_order": "none"}, "notes_on_the_results": {"notes": ["Charges from +1 to −1 were calculated, in a supercell of 64 atoms whose images lie 9.7 Å apart. There, at one mean-value k-point, away from Γ, VASP relaxed six defect structures with PBEsol, and then, with r²SCAN, the best at each charge that the defect held. A relaxation stops, often at its first step in the second functional, once it is predicted to gain under 4 meV more in the first or 8 meV in the second, and that gain is counted. One that runs out of steps may have up to 50 meV left. The size correction (after Kumagai and Oba) uses a static permittivity of 54, from our DFT code's perturbation theory with r²SCAN. That functional gives this crystal a direct gap of only 0.29 eV, so the permittivity is a rough one, from a coarse k-mesh that avoids the points of high symmetry.", "VASP then ran HSE06 on two of the defect's structures and on the perfect cell, with the atoms held. Those are the states that were stable in r²SCAN or might become so, and the hybrid hasn't tested any other charge. The valence-band top is the perfect cell's highest level, moved by r²SCAN's step from its k-point to the true top, and the gap of 0.6 eV is HSE06's by our DFT code.", "As the Fermi level rises through the gap, the defect's charge goes from 0 to −1. (0/−1) is shallow: no deeper state of its hole was found, and a hydrogen-like model with a calculated band mass of 1.7 free-electron masses binds it by under 0.01 eV. No positive state was found to be stable in the gap.", "Counting from the valence-band top, the study from r²SCAN's energies, in the same gap, has (0/−1) shallow, under 0.01 eV from the valence-band top by a hydrogen-like model.", "At a charge of −1, it has 7 Ru at 2.59 to 2.83 Å and 6 Ge at 3.01 Å, where Ge had 7 Ru at 2.45 to 2.80 Å and 6 Ge at 3.02 Å.", "In HSE06 some of the charge is in a band at a charge of 0, so that state is left out.", "These further numbers aren't settled. A state at a charge of 0 isn't counted, since some of the charge is in a band. If it is counted, then by HSE06's own states, at 0 and −1, (0/−1) lies 0.12 eV above the valence-band top. The energy of so spread a hole depends on the cell. At its one k-point, the perfect crystal's highest filled level lies 0.09 eV below the valence-band top, and the hole gains up to 0.14 eV by exchange with itself.", "The remaining notes are on the crystal's structure and ground state.", "Learned potentials relaxed some other structures of this formula and put them higher, and DFT didn't calculate them, so one may still be lower."]}, "run_times": {"this_property": ["Our DFT code, r²SCAN single point (8 atoms, 5×5×5 k-mesh): 4 s on 4 vCPUs (AMD EPYC 9R45).", "Our DFT code, HSE06 single point with band energies, 4 runs (8 atoms, 128 k-points): from 33 s (bands at 2 k-points) to 2.5 min (bands at 15 k-points) on 16 vCPUs (AMD EPYC), summing to 7.3 min.", "Our DFT code, r²SCAN single point with band energies (8 atoms, 250 k-points, bands at 4 k-points): 8 s on 4 vCPUs (AMD EPYC).", "Our DFT code, r²SCAN DFPT permittivity and Born charges with their ground state (8 atoms, 5×5×5 k-mesh): 4.9 min on 4 vCPUs (AMD EPYC).", "Our DFT code, r²SCAN DFPT Γ-point phonons with their ground state (8 atoms, 5×5×5 k-mesh): 17 min on 4 vCPUs (AMD EPYC).", "pydefect, finite-size charge corrections, 6 runs: 2 to 3 s each on 4 vCPUs (AMD EPYC), summing to 13 s.", "Its runs, timed or not, include those on the perfect crystal, and the semilocal search for the defect's structures."]}}